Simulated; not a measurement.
{"formula": "RaCeCl4", "space_group": "C2/c", "property": "magnetic ground state among collinear orders", "method": {"name": "r²SCAN+U (U = 1 eV on Ce)", "program": "dft", "known_error": "On oxides and halides of Ce and uranium we have tested it on only two measured magnets, which are too few to give its error."}, "notes": ["The moments are spins alone, and a site's is that within a sphere whose radius is about 0.4 of its atom's shortest bond.", "The values with spin–orbit coupling rest on a further run, with no atom moved and the spins started along c. All the others leave it out. A small change in Ce's spin doesn't show that the coupling matters little.", "Nearly all the compounds of Ra from which the hull is built are copies of like elements' compounds, so a missing competing phase is likelier than usual.", "In our tests on UO₂, CeO₂ and CeF₃, the gap in r²SCAN+U was about 1 to 3 eV too narrow (against the measured gaps in Chen and Kaltsoyannis, J. Phys. Chem. C 126, 11426, 2022; Lukens et al., Chemical Science, 2023; and Itoh et al., Journal of Luminescence, 2009)."], "caution": "Some of these results are doubtful; see the notes after them.", "values": {"magnetic_order": "antiferromagnetic", "kind_of_order_is_decided_in_this_method": false, "net_moment_μB_per_formula_unit": 0.0, "site_moments_μB": {"Ce": [1.3, -1.3]}, "with_spin_orbit": {"sizes_of_spin_moments_μB": {"Ce": 1.28}}, "without_it_on_the_same_k_points": {"sizes_of_spin_moments_μB": {"Ce": 1.3}}, "list_of_orders": [{"order": "the ground state's order (spins opposed in half of the Ce–Ce pairs at 3.44 Å and none at 7.89 Å)", "energy_meV_per_magnetic_atom": -2.5}, {"order": "spins opposed in half of the Ce–Ce pairs at 3.44 Å and half at 7.89 Å", "energy_meV_per_magnetic_atom": -2.5}, {"order": "spins opposed in half of the Ce–Ce pairs at 3.44 Å and all at 7.89 Å", "energy_meV_per_magnetic_atom": -1.6}, {"order": "spins opposed in none of the Ce–Ce pairs at 3.44 Å and half at 7.89 Å", "energy_meV_per_magnetic_atom": -0.1}, {"order": "parallel spins", "energy_meV_per_magnetic_atom": 0}, {"order": "spins opposed in all of the Ce–Ce pairs at 3.44 Å and none at 7.89 Å", "energy_meV_per_magnetic_atom": 23}]}, "structure": {"cell": {"a": 9.498, "b": 13.689, "c": 6.869, "beta": 122.25}, "sites": [["Ra", "4e", 0, 0.1382, 0.25], ["Ce", "4e", 0, 0.5041, 0.25], ["Cl", "8f", 0.1103, 0.3314, 0.5716], ["Cl", "8f", 0.2094, 0.0587, 0.7785]], "relaxed_in": "r²SCAN+U (U = 1 eV on Ce)", "starting_structure": "a guess, made by putting other elements into another crystal's structure, with its cell estimated from like compounds, by learned potentials and a fit to DFT's volumes"}, "ground_state": {"method": "r²SCAN+U", "program": "dft", "energy_above_hull_meV_per_atom": 0}, "notes_on_the_results": {"notes": ["By their coarse meshes of k-points, the list's energies can be several meV off.", "The lowest calculated mixture of competing phases rests on the fitted energy of Ce, with which that metal's compounds are usually off by 0.1 eV for each of its atoms, and seldom by over 0.3. Alloys and other metal-rich compounds of Ce are left out in r²SCAN+U, and one of them might lower the mixture.", "The magnetic order is undecided, since the lowest states are too close to rank with confidence. One of them has a net moment of 1.4 μB per formula unit, and the values are for another. Spins are opposed in half of the Ce–Ce pairs at 3.44 Å. The spins form (1 1 −1) layers 3.1 Å apart, two up and two down.", "This is the lowest state found from ten collinear starts. The list's distances and energies, per Ce, are from rougher runs with fewer k-points, on the structure relaxed from parallel spins. With the full k-points, and relaxed only where that promised a gain, this state lies 1.9 meV per Ce below parallel spins. Relaxing this order promised next to no gain, so its structure is the one to which the parallel start relaxed. The list leaves out further states, from −0.1 up.", "The electrons with a U may settle in several states, and this is the lowest that a search found in this cell. The orbitals with a U have less symmetry than the starting structure, and the atoms were free to follow. The moment on Ce is the spin alone, without the orbital moment, which opposes the spin and is usually larger. A run that starts from free atoms' orbitals, with high parallel spins, ends instead in another metallic state. That lies 5 meV per atom above the lowest state that a search of the orbitals finds, with both on a starting guess that a learned potential had relaxed and DFT hadn't."]}}